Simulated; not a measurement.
{"property": "hyperfine couplings of a paramagnetic defect, as ESR and ENDOR would see them", "host": "α-Al₂O₃", "formula": "Al2O3", "defect": "Ga on a site of Al next to Y on a site of Al", "symbol": "Ga_Al–Y_Al", "charge": 1, "spin_S": "1/2", "method": "Every coupling is calculated by DFT, and not measured, in the plane-wave PAW program VASP 6.6.1 (a patched build), with the tensors as in Szász, Hornos, Marsman and Gali (Phys. Rev. B 88, 075202). Each is under its method's name: the screened hybrid HSE06; DD-PBE0, an unscreened hybrid with a share of 1/ε∞ = 0.322 of exact exchange (with ε∞ from r²SCAN in our DFT code); the meta-GGA r²SCAN; or the GGA PBEsol. With less exact exchange a trapped carrier tends to spread further. The cell has 190 sites, on r²SCAN's lattice from our DFT code, with the Γ point alone, a cutoff of 405 eV and the PAW files Al_GW, Ga_d_GW, O and Y_sv. The starting structure and the spin came from an earlier search over sites, shapes and spins, in r²SCAN and HSE06 in our DFT code. HSE06 relaxed it at that spin, aiming at forces under 0.05 eV/Å. Each method was then made self-consistent at that one structure and spin, from HSE06's orbitals. The contact term includes VASP's perturbative term for the core's polarisation at O, which VASP finds with a GGA's potential in every method. It leaves out the frozen core's polarisation at Al, Ga and Y. The calculation is scalar-relativistic, with no spin–orbit coupling, and so has no g shift and no orbital term. It has no vibrations either. Nuclear spins, moments and abundances are from EasySpin's table, after Stone (IAEA INDC(NDS)-0658 and 0650).", "lab_check": "For nuclei other than transition-metal guests' own, the method passed its check against 73 measured couplings of 45 centres: HSE06's median error in a coupling's size was 7%, with 65 within 30%. DD-PBE0's was 7%, r²SCAN's 10% and PBEsol's 19%. HSE06's median error in 16 measured quadrupole couplings' sizes was 8%, and 58 of 71 centres had the point group of their source's model. Signs weren't checked, and many of the measured values were read from abstracts or from others' tables. Another 8 measured centres have no finished calculation.", "known_error": "In tests in HSE06 on a few centres, the largest coupling of the atom with the most spin changed by up to 7% in a cell twice as large (5 centres, in SiC, AlN, Si₃N₄ and HfO₂), by up to 3% with a higher cutoff and finer grids (9 centres), and by under 1% when relaxed further (10). In the first two of those tests, weaker couplings changed by up to 11% and 6%. All of those were at the Γ point. For five more centres in smaller cells of InGaZnO₄, In₂O₃ and ZnO, three of them at a mean-value point, the higher cutoff and finer grids changed none by over 4%. In narrower gaps the spin reaches further, and the errors are larger: for Se⁺ in Si, in PBEsol, 512 sites on a mesh changed the nearest Si's coupling by about 20%, and a weaker one by over a factor of two. Each PAW file was tested on a few small radicals or free ions, against all-electron X2C in PySCF in the same functional, with the coupling's operator by our own code. Each isotope below has VASP's error in a for the worst test with s-like spin, and for the worst with pure p or d spin, whose a comes from polarisation alone, where there was such a test. Those errors are percentages of the all-electron HSE06 value, and a positive one lies on the side away from zero. With p or d spin, much of r²SCAN's and PBEsol's difference from HSE06 in a is this error in the core's treatment, so b and the atoms' spins compare the functionals more fairly. The field gradients weren't tested in that way. Quadrupole couplings of B, Zn, Ga, Ge and In may be somewhat off. Searching 61 defects again, with three times the random moves, found a lower state at 7 of their 183 stable charges (4%).", "definitions": "Couplings are for H = S·A·I, with the state's whole spin S, and include the sign of the isotope's magnetic moment. The isotropic part a is the contact term. The axial part b is half of the dipolar principal value of largest size, so an axial tensor has a + 2b along its axis and a − b across it. At g = 2, 28.0 MHz splits a line by 1 mT. Vzz is the electric field gradient's principal value of largest size, and η is |Vxx − Vyy|/|Vzz|. In the methods other than HSE06, b and Vzz are from the principal values whose axes lie nearest to HSE06's. An atom's spin is the net spin, in electrons, of all the space that is nearer to it than to any other atom, so a vacancy's is shared among its neighbours. The parts by angular momentum are those within its PAW sphere, which misses much of a diffuse orbital and can take in some of a neighbour's. Places are in Å from the defect's middle. They and the axes are in the Cartesian frame of the primitive cell below. A small v is a vacancy.", "notes": ["The quadrupole coupling of Al may be somewhat too small, through its PAW file."], "structure_in_HSE06": {"in_words": "One Ga lies on a 6-fold site of Al, with 5 O at 1.84 to 2.10 Å. One Y lies 0.33 Å from a 6-fold site of Al, with 8 O at 2.07 to 3.07 Å. Those two atoms are 3.35 Å apart.", "atoms_as_element_x_y_z_spin": ["Ga 1.17 -0.63 1.02 0.00", "Y -1.17 0.63 -1.02 0.00", "O 0.36 0.90 1.63 0.00", "O 2.89 -0.81 1.65 0.01", "O 0.24 -2.13 1.73 0.00", "O 0.00 -1.05 -0.47 0.13", "O -3.16 0.59 -0.47 0.00", "O -0.34 2.44 -0.47 0.00", "O 1.89 0.59 -0.53 0.00", "O -2.00 -0.61 -2.72 0.00", "O 0.32 0.64 -2.74 0.00", "O -1.93 2.02 -2.70 0.00", "O 2.07 -2.09 -0.72 0.68"]}, "spin_on_all_atoms_by_element": {"HSE06": {"Al": -0.02, "Ga": 0.0, "O": 1.02, "Y": 0.01}, "DD-PBE0": {"Al": -0.02, "Ga": 0.0, "O": 1.02, "Y": 0.0}, "r²SCAN": {"Al": -0.02, "Ga": 0.0, "O": 1.02, "Y": 0.01}, "PBEsol": {"Al": -0.01, "Ga": 0.0, "O": 1.0, "Y": 0.01}}, "isotopes": {"⁶⁹Ga": {"I": "3/2", "γ/2π_MHz/T": 10.248, "Q_barn": 0.171, "natural_abundance_percent": 60.108, "tests_on_radicals": {"with s-like spin": {"all_electron_a_in_HSE06_MHz": 1783, "VASP's_error_percent": {"HSE06": -1, "r²SCAN": -3, "PBEsol": 0}}, "with pure p spin": {"all_electron_a_in_HSE06_MHz": -310, "VASP's_error_percent": {"HSE06": 22, "r²SCAN": 31, "PBEsol": 5}}, "VASP's_error_in_b_in_HSE06_percent": -2}}, "⁸⁹Y": {"I": "1/2", "γ/2π_MHz/T": -2.095, "natural_abundance_percent": 100.0, "tests_on_radicals": {"with pure d spin": "none", "with s-like spin": {"all_electron_a_in_HSE06_MHz": -782, "VASP's_error_percent": {"HSE06": 3, "r²SCAN": 4, "PBEsol": 3}}, "VASP's_error_in_b_in_HSE06_percent": 8}}, "¹⁷O": {"I": "5/2", "γ/2π_MHz/T": -5.774, "Q_barn": -0.0256, "natural_abundance_percent": 0.038, "tests_on_radicals": {"with s-like spin": {"all_electron_a_in_HSE06_MHz": -275, "VASP's_error_percent": {"HSE06": 3, "r²SCAN": 15, "PBEsol": 6}}, "with pure p spin": {"all_electron_a_in_HSE06_MHz": -58.8, "VASP's_error_percent": {"HSE06": 5, "r²SCAN": 69, "PBEsol": 19}}, "VASP's_error_in_b_in_HSE06_percent": 2}}, "²⁷Al": {"I": "5/2", "γ/2π_MHz/T": 11.103, "Q_barn": 0.1466, "natural_abundance_percent": 100.0, "tests_on_radicals": {"with s-like spin": {"all_electron_a_in_HSE06_MHz": 640, "VASP's_error_percent": {"HSE06": -1, "r²SCAN": -5, "PBEsol": 0}}, "with pure p spin": {"all_electron_a_in_HSE06_MHz": -118, "VASP's_error_percent": {"HSE06": 4, "r²SCAN": 11, "PBEsol": -4}}, "VASP's_error_in_b_in_HSE06_percent": 0}}}, "about_the_shells": "No symmetry was imposed on the runs. The approximate point group has those of the crystal's operations that keep the nearby atoms within 0.07 Å (0.2 Å in a flexible network, if its bonds match), and the main spins and their couplings within 15%, in HSE06 or on a mesh if one was run. Spins and tensors are averaged over it, since the supercell and its k-point often have less symmetry than the defect. Where they split like nuclei by more than that, the group found is too low. A shell is the nuclei of one element that lie about as far from the defect's middle and whose principal values match within about 5% of the largest, by symmetry or by chance. Its values are their mean, and its place, neighbours and axis are those of one of them. Only the defect's own atoms, those with the most spin and the most strongly coupled are given, and none that lies nearly as close to the defect's image in the next cell. The values are for one frozen structure, whose spin can be gathered on fewer atoms than ESR finds. A real centre that hops or tunnels between like distortions shows their average, and one on another of the host's sites may differ.", "approximate_point_group": "C1", "shells": [{"nucleus": "⁶⁹Ga", "count": 1, "role": "the defect's own", "place_Å": "1.17 -0.63 1.02", "from_the_nearest_atom_with_the_most_spin_Å": 2.44, "neighbours": "5 O at 1.84 to 2.10 Å", "spin_on_each_atom": {"HSE06": -0.003, "DD-PBE0": -0.003, "r²SCAN": -0.002, "PBEsol": 0.0}, "spin_in_its_sphere_in_HSE06": {"s": -0.003, "p": -0.005, "d": 0.003}, "isotropic_a_MHz": {"HSE06": -45.8, "DD-PBE0": -50.1, "r²SCAN": -39.8, "PBEsol": -24.7}, "axial_b_MHz": {"HSE06": 1.05, "DD-PBE0": 1.14, "r²SCAN": 0.84, "PBEsol": 0.88}, "principal_values_in_HSE06_MHz": [-47.7, -46.1, -43.8], "axis_of_b_in_HSE06": "0.87 -0.50 0.01", "quadrupole_coupling_eQVzz/h_MHz": {"HSE06": 26.2, "DD-PBE0": 26.6, "r²SCAN": 25.6, "PBEsol": 25.0}, "η_in_HSE06": 0.59}, {"nucleus": "⁸⁹Y", "count": 1, "role": "the defect's own", "place_Å": "-1.17 0.63 -1.02", "from_the_nearest_atom_with_the_most_spin_Å": 4.24, "neighbours": "8 O at 2.07 to 3.07 Å", "spin_on_each_atom": {"HSE06": 0.005, "DD-PBE0": 0.004, "r²SCAN": 0.006, "PBEsol": 0.007}, "spin_in_its_sphere_in_HSE06": {"s": 0.001, "p": 0.008, "d": 0.005, "f": 0.002}, "isotropic_a_MHz": {"HSE06": -5.39, "DD-PBE0": -5.34, "r²SCAN": -5.21, "PBEsol": -2.67}, "axial_b_MHz": {"HSE06": -1.99, "DD-PBE0": -1.69, "r²SCAN": -2.74, "PBEsol": -3.38}, "principal_values_in_HSE06_MHz": [-9.37, -3.41, -3.38], "axis_of_b_in_HSE06": "-0.41 0.87 -0.29"}, {"nucleus": "¹⁷O", "count": 1, "role": "the one with the most spin in HSE06", "place_Å": "2.07 -2.09 -0.72", "neighbours": "3 Al at 1.87 to 2.00 Å", "spin_on_each_atom": {"HSE06": 0.682, "DD-PBE0": 0.731, "r²SCAN": 0.585, "PBEsol": 0.487}, "spin_in_its_sphere_in_HSE06": {"s": 0.011, "p": 0.574}, "isotropic_a_MHz": {"HSE06": -45.7, "DD-PBE0": -51.8, "r²SCAN": -77.0, "PBEsol": -21.7}, "core's_part_of_a_in_HSE06_MHz": 92.2, "axial_b_MHz": {"HSE06": -109, "DD-PBE0": -116, "r²SCAN": -94.8, "PBEsol": -77.0}, "principal_values_in_HSE06_MHz": [-264, 63.8, 63.6], "axis_of_b_in_HSE06": "0.69 -0.36 -0.63", "quadrupole_coupling_eQVzz/h_MHz": {"HSE06": -11.5, "DD-PBE0": -12.5, "r²SCAN": -9.49, "PBEsol": -7.28}, "η_in_HSE06": 0.24}, {"nucleus": "¹⁷O", "count": 1, "place_Å": "0.00 -1.05 -0.47", "from_the_nearest_atom_with_the_most_spin_Å": 2.32, "neighbours": "2 Al at 1.86 to 1.94 Å, 1 Ga at 1.94 Å and 1 Y at 2.13 Å", "spin_on_each_atom": {"HSE06": 0.129, "DD-PBE0": 0.118, "r²SCAN": 0.144, "PBEsol": 0.149}, "spin_in_its_sphere_in_HSE06": {"s": 0.005, "p": 0.114}, "isotropic_a_MHz": {"HSE06": -29.8, "DD-PBE0": -31.6, "r²SCAN": -33.4, "PBEsol": -21.5}, "core's_part_of_a_in_HSE06_MHz": 18.6, "axial_b_MHz": {"HSE06": -22.7, "DD-PBE0": -21.1, "r²SCAN": -24.8, "PBEsol": -24.5}, "principal_values_in_HSE06_MHz": [-75.3, -7.27, -6.89], "axis_of_b_in_HSE06": "0.84 -0.55 0.05", "quadrupole_coupling_eQVzz/h_MHz": {"HSE06": 2.74, "DD-PBE0": 2.86, "r²SCAN": 2.42, "PBEsol": 2.13}, "η_in_HSE06": 0.69}, {"nucleus": "¹⁷O", "count": 1, "place_Å": "2.64 -3.43 -2.66", "from_the_nearest_atom_with_the_most_spin_Å": 2.43, "neighbours": "4 Al at 1.87 to 2.02 Å", "spin_on_each_atom": {"HSE06": 0.135, "DD-PBE0": 0.117, "r²SCAN": 0.153, "PBEsol": 0.158}, "spin_in_its_sphere_in_HSE06": {"s": 0.003, "p": 0.119}, "isotropic_a_MHz": {"HSE06": -19.3, "DD-PBE0": -20.8, "r²SCAN": -24.5, "PBEsol": -11.4}, "core's_part_of_a_in_HSE06_MHz": 19.6, "axial_b_MHz": {"HSE06": -23.6, "DD-PBE0": -20.9, "r²SCAN": -26.1, "PBEsol": -25.5}, "principal_values_in_HSE06_MHz": [-66.4, 4.35, 4.23], "axis_of_b_in_HSE06": "-0.17 0.61 0.77", "quadrupole_coupling_eQVzz/h_MHz": {"HSE06": -0.92, "DD-PBE0": -1.01, "r²SCAN": -0.85, "PBEsol": -0.83}, "η_in_HSE06": 0.8}, {"nucleus": "²⁷Al", "count": 1, "place_Å": "1.11 -3.54 -1.41", "from_the_nearest_atom_with_the_most_spin_Å": 1.87, "neighbours": "6 O at 1.84 to 1.98 Å", "spin_on_each_atom": {"HSE06": -0.008, "DD-PBE0": -0.008, "r²SCAN": -0.007, "PBEsol": -0.004}, "spin_in_its_sphere_in_HSE06": {"s": -0.002, "p": -0.005, "d": -0.001}, "isotropic_a_MHz": {"HSE06": -20.3, "DD-PBE0": -21.4, "r²SCAN": -17.4, "PBEsol": -13.8}, "axial_b_MHz": {"HSE06": 0.91, "DD-PBE0": 0.99, "r²SCAN": 0.64, "PBEsol": 0.53}, "principal_values_in_HSE06_MHz": [-21.5, -20.9, -18.5], "axis_of_b_in_HSE06": "0.42 0.80 0.42", "quadrupole_coupling_eQVzz/h_MHz": {"HSE06": -2.32, "DD-PBE0": -2.28, "r²SCAN": -2.43, "PBEsol": -2.78}, "η_in_HSE06": 0.25}, {"nucleus": "²⁷Al", "count": 1, "place_Å": "3.65 -2.08 0.38", "from_the_nearest_atom_with_the_most_spin_Å": 1.93, "neighbours": "6 O at 1.83 to 1.95 Å", "spin_on_each_atom": {"HSE06": -0.004, "DD-PBE0": -0.004, "r²SCAN": -0.004, "PBEsol": -0.002}, "spin_in_its_sphere_in_HSE06": {"s": -0.002, "p": -0.003}, "isotropic_a_MHz": {"HSE06": -16.3, "DD-PBE0": -17.0, "r²SCAN": -15.2, "PBEsol": -12.0}, "axial_b_MHz": {"HSE06": 1.23, "DD-PBE0": 1.3, "r²SCAN": 0.96, "PBEsol": 0.88}, "principal_values_in_HSE06_MHz": [-17.6, -17.5, -13.9], "axis_of_b_in_HSE06": "0.82 0.02 0.57", "quadrupole_coupling_eQVzz/h_MHz": {"HSE06": 3.32, "DD-PBE0": 3.54, "r²SCAN": 2.78, "PBEsol": 2.5}, "η_in_HSE06": 0.77}, {"nucleus": "²⁷Al", "count": 1, "place_Å": "1.24 -0.72 -1.93", "from_the_nearest_atom_with_the_most_spin_Å": 2.0, "neighbours": "6 O at 1.80 to 2.02 Å", "spin_on_each_atom": {"HSE06": -0.006, "DD-PBE0": -0.007, "r²SCAN": -0.006, "PBEsol": -0.004}, "spin_in_its_sphere_in_HSE06": {"s": -0.001, "p": -0.003, "d": -0.002}, "isotropic_a_MHz": {"HSE06": -11.3, "DD-PBE0": -11.6, "r²SCAN": -10.5, "PBEsol": -10.1}, "axial_b_MHz": {"HSE06": 0.7, "DD-PBE0": 0.77, "r²SCAN": 0.55, "PBEsol": 0.47}, "principal_values_in_HSE06_MHz": [-12.3, -11.8, -9.94], "axis_of_b_in_HSE06": "-0.39 0.74 -0.55", "quadrupole_coupling_eQVzz/h_MHz": {"HSE06": 4.72, "DD-PBE0": 4.78, "r²SCAN": 4.51, "PBEsol": 4.56}, "η_in_HSE06": 0.81}], "agreement_between_methods": {"about": "Each is against HSE06. The overlap is 1 − Σ|s − s′|/Σ(|s| + |s′|) over all atoms, and is 1 where their spins are the same. The counts and the mean are over the shells above that have a principal value of 5 MHz or more in HSE06, and the mean is of the changes' sizes, in the principal value whose axis lies nearest to that of HSE06's largest.", "DD-PBE0": {"overlap_of_the_atoms'_spins": 0.95, "shells_with_the_same_sign_of_a": "8 of 8", "same_strongest_shell": true, "mean_change_in_the_largest_principal_value_percent": 6}, "r²SCAN": {"overlap_of_the_atoms'_spins": 0.91, "shells_with_the_same_sign_of_a": "8 of 8", "same_strongest_shell": true, "mean_change_in_the_largest_principal_value_percent": 11}, "PBEsol": {"overlap_of_the_atoms'_spins": 0.81, "shells_with_the_same_sign_of_a": "8 of 8", "same_strongest_shell": true, "mean_change_in_the_largest_principal_value_percent": 21}}, "host_crystal": {"space_group": "R-3c", "primitive_cell_Å": ["-4.7596 0.0000 0.0000", "2.3798 -4.1219 0.0000", "-2.3798 1.3740 4.3321"], "supercell_matrix": [[-2, -3, -1], [0, 2, -1], [3, 0, -1]], "nearest_image_Å": 12.7}, "run_times": ["a rough start in PBEsol or PBEsol+U, an HSE06 relaxation, and the couplings in HSE06 and then in the three other methods, in VASP (190 atoms): 4,085 s on 16 vCPUs (Intel Xeon)."]}